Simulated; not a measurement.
{"formula": "Sr3Cu2Ag4", "space_group": "C2/m", "property": "relaxed structure and formation energy", "method": {"name": "r²SCAN", "program": "dft", "known_error": "On alloys and other crystals with few anions or none in our tests, it missed measured formation enthalpies by 0.05 eV per atom and volumes by 1.5% on average. Its competing phases and elements may have used any of our builds. Put on one zero, their energies agreed within 0.13 meV per atom in nine of ten, but about one magnetic run in fifty ended in another state."}, "notes": ["A learned potential took the relaxation's first steps, and DFT finished it. No distortion of lower symmetry was looked for, except any that an order of spins or orbitals brings, so the crystal may be unstable against one.", "The hull is built from a list of measured and predicted phases of these elements, in the same method. Most of those were relaxed by a learned potential and then loosely by DFT, which in a few left the potential's cell as it was.", "In our tests the cohesive energies of 22 transition metals missed by 0.4 eV per atom on average, and a compound carries its elements' errors in proportion.", "The states at the Fermi level are averaged over about 0.1 eV.", "A label such as Sr1 counts that element's sites, in the structure's order.", "The formation energy is relative to fcc Sr (ferromagnetic in r²SCAN, unlike the real metal; the moments lower that metal by about 8 meV per Sr atom), fcc Cu and fcc Ag.", "Our list of phases has no other structure of this formula, so none was compared."], "structure": {"cell": {"a": 11.509, "b": 4.565, "c": 8.985, "beta": 106.36}, "sites": [["Sr", "2a", 0, 0, 0], ["Sr", "4i", 0.3321, 0, 0.3371], ["Cu", "4i", 0.3921, 0, 0.7212], ["Ag", "4i", 0.0558, 0, 0.3811], ["Ag", "4i", 0.2816, 0, 0.9345]], "relaxed_in": "r²SCAN", "before_relaxation": {"source": "a calculated one from the Alexandria database", "space_group": "C2/m", "cell": {"a": 11.594, "b": 4.637, "c": 9.102, "beta": 107.85}, "sites": [["Sr", "2a", 0, 0, 0], ["Sr", "4i", 0.3314, 0, 0.3378], ["Cu", "4i", 0.3923, 0, 0.7219], ["Ag", "4i", 0.0544, 0, 0.3805], ["Ag", "4i", 0.2816, 0, 0.9346]]}}, "values": {"formation_energy_eV_per_atom": -0.18, "energy_above_hull_meV_per_atom": 46, "cohesive_energy_eV_per_atom": 2.92, "band_gap_eV": 0.0, "states_at_fermi_level_per_eV_per_atom": 0.35, "unenhanced_sommerfeld_coefficient_mJ_per_K2_per_mol_of_atoms": 0.83, "density_g_per_cm3": 6.02, "volume_Å3_per_atom": 25.16, "magnetic_order": "none", "dimensions_of_bonding": 3, "is_polar": false, "nearest_neighbours_Å": {"Cu–Ag": 2.58, "Sr–Ag": 3.3}, "neighbours": {"Sr1": "8 Ag (2 at 3.30, 4 at 3.32 and 2 at 3.45 Å) and 4 Cu at 3.36 Å", "Sr2": "8 Ag at 3.31 to 3.50 Å and 4 Cu (1 at 3.32, 1 at 3.36 and 2 at 3.37 Å)", "Cu": "3 Ag (1 at 2.58 and 2 at 2.59 Å) and 6 Sr (1 at 3.32, 3 at 3.36 and 2 at 3.37 Å)", "Ag1": "2 Cu at 2.59 Å, 1 Ag at 2.78 Å and 6 Sr (1 at 3.30, 1 at 3.31 and 4 at 3.38 Å)", "Ag2": "1 Cu at 2.58 Å, 2 Ag at 2.76 Å and 6 Sr at 3.32 to 3.50 Å"}, "lowest_mixture_of_other_formulas": [{"formula": "SrAg2", "space_group": "Imma", "share_of_atoms": 0.385, "formation_energy_eV_per_atom": -0.287, "structure_is_from": "the Materials Project"}, {"formula": "SrAg", "space_group": "Pnma", "share_of_atoms": 0.376, "formation_energy_eV_per_atom": -0.289, "structure_is_from": "the Materials Project"}, {"formula": "SrCu13", "space_group": "Fm-3c", "share_of_atoms": 0.239, "formation_energy_eV_per_atom": -0.031, "structure_is_by_analogy": true}], "energy_above_that_mixture_meV_per_atom": 46}, "notes_on_the_results": {"notes": ["No lower state came from starting with parallel spins."]}, "run_times": {"relaxation_and_ground_state": ["The learned potential PET-MAD, first guess at the structure, which DFT may not use (9 atoms): 14 s on 4 vCPUs (AMD EPYC).", "r²SCAN single point, 2 runs (9 atoms): 16 s (50 k-points, spin-polarised) and 16 s (162 k-points, light settings) on 4 vCPUs (AMD EPYC).", "r²SCAN single point, 3 runs (9 atoms): from 9 s (162 k-points, spin-polarised, light settings) to 14 s (480 k-points) on 16 vCPUs (AMD EPYC), summing to 34 s.", "r²SCAN relaxation, 2 runs (9 atoms): 14 s (192 k-points, 5 steps) and 27 s (480 k-points, 4 steps) on 16 vCPUs (AMD EPYC).", "r²SCAN single point with band energies (9 atoms, 240 k-points, bands at 282 k-points): 24 s on 16 vCPUs (AMD EPYC).", "Together these used 29 vCPU-minutes."]}}